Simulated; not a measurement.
{"formula": "BaCaGa4O8", "space_group": "Imm2", "property": "point defect", "of": {"defect": "La on Ca's site"}, "method": {"name": "r²SCAN supercell at one k-point, searched from several starting structures in PBEsol, corrected for its size, and set against HSE06's band edges", "program": "VASP 6.6.1, with our DFT code for the band edges and the permittivity, and pydefect 0.10.1 for the correction"}, "notes": ["Charges from +1 to −1 were calculated, in a supercell of 56 atoms whose images lie 9.7 Å apart. There, at one mean-value k-point, away from Γ, VASP relaxed eleven defect structures with PBEsol, and then, with r²SCAN, the best at each charge that the defect held. A relaxation stops, often at its first step in the second functional, once it is predicted to gain under 4 meV more in the first or 8 meV in the second, and that gain is counted. One that runs out of steps may have up to 50 meV left. The size correction (after Kumagai and Oba) uses a static permittivity of 10.9 to 11.9 by axis.", "The remaining notes are on the crystal's structure and ground state.", "The gap in r²SCAN is typically 20 to 30% too narrow, by our tests."], "caution": "Some of these results are doubtful; see the notes after them.", "values": {"host_band_gap_eV": 4.93, "stable_charges": [1, 0], "transition_levels": [{"charges": "+1/0", "above_valence_band_eV": 4.89, "below_conduction_band_eV": 0.04, "kind": "shallow donor"}], "formation_energy_with_fermi_level_at_valence_band_top_eV": {"+1": -3.69, "0": 1.2, "-1": 6.67}, "formation_energy_with_fermi_level_in_mid_gap_eV": -1.23, "growth_for_these_energies": {"favours_the_defect": "most", "chemical_potentials_from_elements_at_0_K_eV": {"La": -4.21, "Ca": -3.13}, "in_equilibrium_with": ["solid GaO from our own calculations", "solid BaLaGa₃O₇ from Alexandria"]}}, "structure": {"cell": {"a": 8.235, "b": 9.185, "c": 5.159}, "sites": [["Ba", "2a", 0, 0, 0], ["Ca", "2b", 0, 0.5, 0.4207], ["Ga", "8e", 0.2084, 0.3325, 0.9495], ["O", "4c", 0.1925, 0, 0.5633], ["O", "4d", 0, 0.3262, 0.0786], ["O", "8e", 0.2047, 0.3345, 0.5918]], "relaxed_in": "r²SCAN", "starting_structure": "a measured one from the Crystallography Open Database"}, "ground_state": {"method": "r²SCAN", "program": "our DFT code", "energy_above_hull_meV_per_atom": 0, "magnetic_order": "none"}, "notes_on_the_results": {"notes": ["Aligned by the mean electrostatic potential, HSE06's valence-band top lies 0.77 eV below r²SCAN's, and its conduction-band bottom 0.34 eV above r²SCAN's, whose gap is 3.81 eV with the supercell's settings. Unless it is said below, a deep level stays put while those edges move, so its depth changes by that edge's shift.", "The level (+1/0) is shallow: no deeper state of its electron was found by a search that began in PBEsol, and a hydrogen-like model with a calculated band mass of 0.37 free-electron masses binds it by roughly 0.039 eV. No negative state was found to be stable in the gap (though the crossing (+1/−1) lies only 0.26 eV inside the conduction band).", "At a charge of +1, it has 8 O at 2.45 to 2.83 Å, where Ca had 6 O at 2.38 to 2.44 Å.", "At a charge of −1 it or the atoms near it can rearrange, but the best such structure that was found misses being stable by 0.55 eV where it comes nearest: it has 8 O at 2.42 to 2.94 Å, where Ca had 7 O at 2.38 to 3.13 Å.", "Where La has a partly filled d or f shell, its levels are less sure, since r²SCAN misplaces such a shell. At a charge of −1 the extra electrons spread widely from each of the search's usual starting structures that settled in PBEsol, whose conduction band lies too low. So four distorted starting structures were relaxed again at a k-point where that band lies 0.85 eV higher. The lowest structure that kept those electrons localised was relaxed in r²SCAN at the usual k-point, and kept them there too.", "O₂ is taken as no richer than at 1000 K and 1 bar, and all else is at 0 K. With the Fermi level less than 3.69 eV above the valence-band top its energy is below zero, so it would form until it had pushed the Fermi level back.", "Only the nearest neighbours are listed, so longer bonds may be left out. HSE06 often makes so wide a gap too narrow, by a few tenths of an eV or, in the widest, by over 2 eV, so levels may lie further from one edge or both than is given, and one just inside the true gap may be missed. The edges' error also passes into the formation energies of charged states, and of those with a shallow or localised carrier."], "on_the_method": {"known_error": "Twenty donors' levels were 0.15 eV from measured ones on average, but the seven deeper than 0.1 eV were 0.4 off and the worst 1.4; formation energies were 0.5 eV off for Schottky and Frenkel pairs, nearly all in halides, and a like calculation of neutral oxygen vacancies was 0.8 eV off."}}, "run_times": {"this_property": ["Our DFT code, r²SCAN single point (14 atoms, 45 k-points): 12 s on 4 vCPUs (Intel Xeon).", "Our DFT code, HSE06 single point with band energies (14 atoms, 32 k-points, bands at 1 k-point): 92 s on 16 vCPUs (Intel Xeon).", "Our DFT code, r²SCAN single point with band energies (14 atoms, 144 k-points, bands at 4 k-points): 12 s on 4 vCPUs (AMD EPYC).", "Our DFT code, r²SCAN DFPT Γ-point phonons, permittivity and Born charges with their ground state (14 atoms, 45 k-points, further k-points of its own for the field's response): 32 s on 16 vCPUs (AMD EPYC).", "pydefect, finite-size charge corrections, 11 runs: 2 to 4 s each on 4 vCPUs (AMD EPYC), summing to 33 s.", "Its runs, timed or not, include those on the perfect crystal, and any on an element, but not those behind its hull of competing phases."]}}